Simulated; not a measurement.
{"material": "amorphous Ge₁₁Te₈₉", "family": "selector and phase-change alloys", "design": {"base": "Te", "second": "Ge", "second_percent": 11, "third": null, "third_percent": 0, "fourth": null, "fourth_percent": 0}, "nominal_atomic_percent": {"Ge": 11.0, "Te": 89.0}, "method": "One cell of this glass, which learned potentials quenched from the melt and DFT then relaxed. One cell's values scatter about the glass's. The melts were cooled under a load, which was chosen to bring six trial glasses near their measured densities. So fast a quench leaves more disorder than a real glass has, and the composition may really crystallise or unmix. VASP then calculated the cells in r²SCAN+rVV10 at one k-point, without spin. A learned potential proposes how the ions follow a strain or a field, and directions in which it slides are pinned. That can leave one cell's modulus a fifth too high. The moduli are Voigt's averages, an upper bound. Neighbours are counted within 0.4 Å of the sum of their covalent radii but not across four-membered rings, and their means are over the atoms. The mean bond length averages each kind of bond's median. The formation energy is from the elements' crystals and molecules, with no correction. The electrons' responses are plain r²SCAN's. The spectrum is of independent electrons on a finer mesh, with the empty bands raised by HSE06's shift. Tauc's line is fitted where α is 100,000 to 400,000 per cm. The index is at 1550 nm, from that spectrum alone. The index leaves out the defects' absorption, below the Tauc gap or under 0.25 eV in r²SCAN. A nearly gapless cell's index can be a fifth from the others'.", "check_against_measurements": {"summary": "Against measurements on chalcogenide films and glasses, this method's mean error, and its root-mean-square error in a change, were: density 3% low and 4% (32 cases, and 1 with no value); Young's modulus 14% low and 20% (32 cases); index 7% high and 11% (18 cases); dielectric constant κ 4% high and 24% (8 cases, and 2 with no value); Tauc gap 22% low and 29% (27 cases). Over amorphous materials of all sorts, they were 1% high and 2% for 50 bond lengths, and 1% high and 13% for 53 coordination numbers. Between like materials the Tauc gap did no better than predicting no change. There were too few cases to judge dielectric constant κ. No formation energy or thermal conductivity was compared.", "properties": {"density": {"bar": "met", "least_change_taken_as_resolved": "10%"}, "Young's modulus": {"bar": "missed, with an error in a change of 20%, against a bar of 13% and 44% for predicting no change", "least_change_taken_as_resolved": "22%"}, "refractive index": {"bar": "missed, with an error in a change of 11%, against a bar of 3.5% and 22% for predicting no change", "least_change_taken_as_resolved": "13%"}, "mean bond length": {"bar": "missed, with an error in a change of 2.7% among films, against a bar of 2% and 22% for predicting no change", "least_change_taken_as_resolved": "4%"}, "mean coordination number": {"bar": "missed, with an error in a change of 13% (15% among films), against a bar of 10% and 69% for predicting no change", "least_change_taken_as_resolved": "17%"}}, "failed": {"Tauc gap, between like materials": "an error in a change of 29%, against a bar of 9% and 24% for predicting no change"}}, "atoms_in_the_cell": {"Ge": 11, "Te": 89}, "density_g_per_cm3": 5.686, "youngs_modulus_gpa": 19.387, "mean_coordination": 2.48, "mean_bond_length_angstrom": 2.812, "formation_energy_ev_per_atom": 0.105, "refractive_index": 4.962, "bulk_modulus_gpa": 18.928, "shear_modulus_gpa": 7.292, "hse06_gap_between_levels_at_gamma_ev": 0.256, "failures": ["It gave no response to a field. Its gap in r²SCAN is under 0.25 eV, which is too narrow for a finite field."], "structure_from_the_learned_potential": {"cubic_cell_side_angstrom": 15.116, "positions_angstrom": {"Ge": [[5.279, 11.65, 8.165], [13.791, 3.01, 11.902], [2.866, 8.426, 0.021], [14.572, 11.168, 9.252], [0.224, 9.036, 12.308], [9.99, 12.094, 14.93], [0.379, 14.882, 13.759], [3.616, 13.014, 3.657], [1.9, 1.799, 14.028], [6.885, 12.279, 1.907], [6.861, 12.478, 5.401]], "Te": [[0.293, 3.888, 14.131], [12.027, 4.96, 1.058], [8.808, 5.447, 4.168], [1.426, 4.412, 4.312], [14.384, 2.126, 6.436], [11.566, 3.501, 10.174], [0.492, 13.038, 6.07], [1.79, 1.364, 7.436], [2.329, 5.327, 7.949], [11.8, 7.798, 9.709], [10.193, 14.736, 9.197], [0.518, 1.407, 10.286], [8.194, 8.247, 4.521], [12.817, 9.927, 6.093], [10.668, 8.358, 7.164], [13.47, 14.762, 10.161], [3.956, 6.176, 9.893], [9.326, 5.921, 8.662], [7.84, 6.334, 11.021], [13.455, 7.114, 12.443], [3.098, 7.863, 2.503], [1.517, 12.661, 8.642], [14.465, 2.946, 1.5], [11.126, 1.112, 6.887], [12.086, 10.675, 0.555], [7.781, 10.736, 0.024], [13.002, 0.289, 13.012], [0.041, 14.009, 1.138], [7.484, 15.044, 8.486], [6.553, 6.197, 0.168], [3.003, 1.921, 1.295], [8.395, 1.241, 5.985], [13.298, 7.247, 3.579], [0.492, 6.952, 4.98], [6.938, 0.867, 11.446], [11.946, 3.032, 4.515], [5.59, 14.508, 1.613], [4.899, 1.857, 8.147], [9.144, 3.017, 14.105], [7.25, 4.883, 7.02], [10.319, 12.873, 12.472], [6.063, 4.164, 9.599], [4.693, 13.611, 6.554], [12.746, 12.417, 2.77], [5.477, 10.876, 3.639], [4.472, 10.255, 14.224], [9.898, 7.003, 0.883], [5.368, 2.28, 5.381], [14.838, 0.703, 4.063], [13.457, 5.071, 8.542], [10.824, 10.168, 11.067], [7.685, 10.999, 7.465], [6.414, 2.395, 2.378], [7.568, 12.504, 11.547], [7.781, 9.701, 10.99], [1.594, 11.194, 4.413], [9.295, 2.448, 3.324], [10.661, 8.615, 13.677], [6.474, 1.861, 14.123], [12.426, 11.938, 7.999], [5.489, 8.311, 12.407], [1.546, 12.937, 12.521], [12.663, 0.854, 0.923], [5.708, 7.809, 7.066], [2.874, 6.624, 13.273], [3.77, 13.9, 14.137], [4.927, 4.393, 13.848], [10.225, 9.065, 2.764], [14.08, 7.246, 0.778], [9.748, 14.458, 0.808], [13.852, 11.212, 11.781], [6.203, 5.249, 2.798], [9.894, 1.536, 11.776], [2.266, 9.048, 10.316], [2.502, 12.397, 1.131], [2.61, 1.182, 4.541], [0.107, 8.712, 8.61], [15.111, 5.378, 10.844], [2.789, 4.959, 1.844], [4.178, 15.062, 11.126], [3.896, 6.217, 5.719], [10.696, 11.758, 4.537], [3.657, 9.704, 7.488], [11.477, 5.449, 5.923], [0.508, 9.606, 14.936], [4.759, 12.113, 10.681], [11.662, 4.503, 13.357], [8.663, 13.576, 3.383], [3.154, 2.658, 11.874]]}}, "structure_relaxed_by_dft": {"cubic_cell_side_angstrom": 15.254, "positions_angstrom": {"Ge": [[5.3, 11.711, 8.232], [13.628, 2.921, 12.154], [3.285, 8.669, 14.876], [14.906, 11.22, 9.127], [0.26, 9.005, 12.168], [10.264, 12.315, 15.043], [0.37, 15.121, 14.466], [3.6, 13.114, 3.763], [2.085, 1.736, 14.461], [6.878, 12.137, 1.7], [6.698, 12.306, 5.361]], "Te": [[0.357, 3.781, 14.268], [12.328, 5.139, 1.101], [8.963, 5.592, 4.429], [1.112, 5.082, 3.936], [14.339, 2.541, 6.644], [11.3, 3.182, 10.541], [1.016, 13.944, 6.618], [1.253, 2.088, 8.478], [2.376, 5.057, 7.357], [11.776, 7.75, 9.88], [9.897, 14.439, 9.156], [15.243, 0.839, 10.691], [8.221, 8.308, 4.689], [13.035, 9.695, 6.312], [10.73, 8.545, 7.402], [13.118, 14.603, 9.742], [3.678, 5.738, 9.616], [9.034, 6.128, 8.944], [7.587, 6.015, 11.316], [13.798, 6.97, 12.469], [3.71, 7.982, 2.047], [1.867, 12.588, 8.975], [14.368, 3.045, 1.393], [11.149, 0.755, 7.256], [12.358, 11.193, 1.0], [8.394, 10.475, 14.911], [13.13, 0.278, 13.655], [0.252, 14.166, 1.701], [7.3, 15.189, 8.391], [7.135, 5.726, 15.226], [3.024, 2.159, 1.871], [8.608, 1.175, 6.027], [13.696, 8.299, 3.079], [0.794, 7.712, 4.489], [6.978, 0.698, 11.565], [12.304, 3.342, 4.436], [5.77, 14.562, 1.836], [4.638, 1.743, 7.957], [9.146, 3.087, 14.204], [7.276, 4.732, 7.118], [10.635, 12.983, 12.537], [5.834, 3.816, 9.467], [4.794, 13.731, 6.537], [12.557, 12.807, 3.207], [5.267, 10.864, 3.635], [4.871, 10.551, 14.213], [9.956, 7.231, 1.123], [5.554, 2.263, 5.214], [15.034, 0.785, 4.52], [13.063, 4.969, 8.598], [11.043, 10.279, 11.162], [7.733, 11.069, 7.457], [6.751, 2.348, 2.433], [7.785, 12.646, 11.555], [8.166, 9.937, 10.71], [1.28, 11.932, 4.735], [9.679, 2.491, 3.449], [10.471, 8.751, 13.995], [6.524, 1.643, 14.257], [13.015, 12.249, 7.676], [6.039, 8.366, 12.261], [1.534, 13.338, 12.963], [12.128, 0.864, 0.92], [5.729, 7.761, 7.149], [3.512, 6.793, 13.102], [3.846, 14.152, 14.422], [5.118, 4.2, 13.917], [10.22, 9.352, 2.989], [14.313, 7.377, 0.51], [9.559, 14.638, 0.709], [14.094, 11.193, 11.647], [6.338, 5.162, 2.58], [10.012, 1.227, 12.264], [2.194, 8.91, 10.344], [2.485, 12.522, 1.263], [2.66, 1.5, 4.617], [0.108, 8.771, 8.39], [14.98, 5.131, 10.698], [2.933, 5.214, 1.702], [4.186, 15.151, 11.387], [3.992, 6.512, 5.467], [10.478, 11.987, 4.875], [3.734, 9.773, 7.457], [11.614, 5.731, 5.821], [0.808, 9.647, 14.713], [4.978, 12.073, 10.786], [11.631, 4.576, 13.588], [8.341, 13.526, 3.626], [2.857, 2.373, 11.981]]}}, "run_times": ["melt and quench on a learned NEP in LAMMPS, and an anneal on PET-MAD-S 1.6, 6 runs (100 atoms): 949 to 1,029 s each on 4 vCPUs (AMD EPYC).", "r²SCAN+rVV10 relaxation in VASP, 6 runs (100 atoms): 738 to 3,631 s each on 16 vCPUs (AMD EPYC, Intel Xeon).", "a step, with no result, 4 runs: 70 to 111 s each on 16 vCPUs (AMD EPYC, Intel Xeon).", "r²SCAN+rVV10 elastic constants in VASP, 6 runs (100 atoms): 1,123 to 2,410 s each on 16 vCPUs (AMD EPYC, Intel Xeon).", "HSE06 levels in VASP, 4 runs (100 atoms): 155 to 273 s each on 16 vCPUs (AMD EPYC, Intel Xeon).", "r²SCAN optical spectrum in VASP, 4 runs (100 atoms): 601 to 811 s each on 16 vCPUs (AMD EPYC, Intel Xeon)."]}